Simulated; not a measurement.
{"material": "amorphous SiO₂/largely crystalline HfO₂ with an oxide layer of 75% Sn and 25% Ca", "family": "dipole layers between amorphous silica and largely crystalline hafnia", "design": {"dopant": "Ca", "codopant": "Sn", "share": 75}, "added_cations_1e14_per_cm2": {"Ca": 1.81, "Sn": 5.44}, "method": "Learned potentials made this structure. NEP89 quenched the two films, and PET-MAD relaxed them, and then, with every mass set to 25 u, melted the middle of the stack at 5000 K, held it at 3200 K for 4.5 ps, cooled it to 1400 K in 9 ps and then to 100 K, and relaxed it. r²SCAN at 500 eV (PAW, Γ point, dipole correction) then relaxed it for up to 12 steps, towards 0.12 eV/Å. Atoms tagged 0 stayed where the potentials put them, and those tagged 2 moved as one body. The undoped stacks' and crystalline oxides' values were calculated beforehand in the DFT code, with the same PAW files. A threshold shift is the vacuum step of a blank, which is the same stack with a layer of HfO₂, less this stack's.", "check_against_measurements": "This method missed its check: for six elements, differences between mean shifts were 0.32 V off, where 0.25 was allowed and predicting no change gives 0.44. That supports a large change's direction, and not its size. The other quantities are unchecked. No measured shift was compared for Ca. No measured shift was compared for Sn.", "limits": "There is no silicon channel, gate metal or fixed charge, and the layer was put at the interface by hand. The potentials have no explicit long-range electrostatics. PET-MAD's energies favour large dipoles more than r²SCAN's do, so it probably exaggerates differences between layers. The slab's free faces can set its gap. The melt's height is fixed by an assumed volume for each oxide, which the added thickness mostly repeats.", "note": "This is one small glass. Its step scatters from glass to glass by 0.6 to 1.2 V, depending on the layer, so only the mean of many is a prediction. A state's shares are as the DFT code divides it among the atoms, and another division would give other shares.", "zero_of_the_shifts": "The blank only adds HfO₂ to HfO₂, which should shift nothing, yet its vacuum step lies 0.26 ± 0.05 V from that of the stack with no layer, for an unknown cause. So the zero of these shifts is unsure by about that much, and those from the blank were mostly more negative than the measured ones. This layer's mean shift is negative from the blank and positive from the stack with no layer, so the calculation doesn't show which way it moves a threshold.", "threshold_shift_of_all_cells_V": {"mean": -0.205, "standard_error": 0.081, "cells": 120, "mean_from_the_stack_with_no_layer": 0.043}, "r2SCAN": {"vacuum_step_hafnia_less_silica_eV": -1.53, "slab_gap_eV": 2.25, "highest_filled_state_shares": {"Si": 0.0, "O": 0.57, "Hf": 0.05, "Sn": 0.38, "Ca": 0.0}, "lowest_empty_state_shares": {"Si": 0.02, "O": 0.6, "Hf": 0.04, "Sn": 0.32, "Ca": 0.01}, "threshold_shift_V": -0.491, "largest_force_left_eV_per_angstrom": 0.103, "dopants": {"Ca": {"effective_coordination_number": 4.54, "oxygen_bond_angstrom": 2.314, "share_of_its_oxygens_on_Si": 0.44, "share_of_its_oxygens_on_Hf": 0.78}, "Sn": {"effective_coordination_number": 4.33, "oxygen_bond_angstrom": 2.035, "share_of_its_oxygens_on_Si": 0.21, "share_of_its_oxygens_on_Hf": 0.67}}, "Si_O_Si_bridges": 42, "oxygens_on_one_Si": 12, "O_O_bonds": 1}, "structure_from_the_learned_potentials": {"cell_angstrom": [10.5, 10.5, 29.0], "elements": "Si O O Si O O Si O O O O O O O O O O O Si Si O Si O O O O Si Si O O Si O O Si Si O Si O Si Si O O O O Si Si O O O O O O O Si Si O O O Si Si Si O O Si O O O Si O O O Si O Hf Hf O Hf O O O Hf O O Hf O O O O O O Hf Hf Hf O O O O Hf O Hf Hf O O Hf Hf O O Hf O Hf Hf O Hf O Hf O Hf O O O O O Hf O O Hf O O O Hf O O O O O O O O O O O Hf O Hf O O O O Sn Sn O Sn Sn O O Sn O O Sn O O O O O Ca Ca", "tags": "1101100101110010011011110110010001000101000001111001001000110110100010101112221221122122211212112222111212211222211211112211221211212112212211121111111111111111111111", "positions_angstrom": [[4.452, 10.053, 11.374], [3.629, 6.715, 9.693], [6.627, 9.704, 5.308], [10.048, 0.698, 11.146], [7.392, 8.852, 12.617], [6.718, 4.893, 7.501], [4.509, 2.993, 8.214], [5.88, 2.941, 9.093], [7.6, 8.615, 7.599], [0.687, 0.934, 12.31], [5.436, 6.144, 11.694], [7.304, 9.786, 10.019], [5.556, 5.339, 5.164], [1.045, 4.351, 5.825], [4.161, 9.918, 9.802], [8.348, 3.036, 8.165], [1.243, 9.675, 5.438], [7.508, 4.836, 10.004], [1.393, 0.286, 16.052], [0.204, 8.68, 6.215], [4.652, 8.428, 11.639], [7.305, 10.126, 11.596], [3.243, 0.313, 12.102], [0.676, 7.533, 10.372], [4.457, 6.346, 7.284], [8.604, 0.549, 11.937], [4.92, 7.149, 10.542], [7.862, 9.688, 6.384], [9.864, 2.401, 6.128], [9.964, 4.726, 9.918], [4.021, 10.445, 8.324], [7.293, 3.114, 5.716], [2.915, 6.08, 5.191], [0.846, 2.92, 9.778], [3.371, 5.82, 8.347], [4.822, 3.277, 6.635], [7.117, 3.914, 8.745], [10.211, 8.598, 12.606], [1.555, 5.878, 6.081], [8.754, 4.962, 11.024], [3.652, 4.265, 8.764], [3.831, 10.454, 5.204], [1.917, 5.953, 7.662], [3.85, 1.557, 8.414], [6.113, 4.17, 6.163], [2.178, 1.559, 12.045], [6.168, 7.513, 9.57], [0.781, 6.156, 12.758], [2.13, 2.216, 10.548], [1.891, 1.73, 6.057], [5.171, 9.845, 7.342], [0.779, 4.393, 10.519], [8.015, 0.734, 6.873], [0.844, 2.901, 6.561], [10.443, 7.247, 11.84], [9.223, 9.119, 5.706], [2.683, 10.059, 7.489], [0.941, 3.118, 8.175], [10.373, 8.563, 9.378], [7.448, 8.409, 9.163], [2.395, 0.167, 6.002], [2.09, 9.715, 14.992], [1.666, 1.83, 15.817], [8.362, 2.306, 6.694], [10.345, 10.008, 10.112], [4.749, 7.971, 5.285], [0.517, 7.113, 5.823], [4.431, 6.442, 5.67], [8.915, 7.835, 9.478], [0.293, 8.938, 7.822], [10.06, 2.027, 10.218], [5.069, 9.499, 5.743], [2.115, 10.235, 17.455], [3.838, 0.49, 18.46], [8.829, 0.174, 17.587], [3.732, 9.091, 22.016], [4.85, 7.343, 22.305], [6.215, 0.34, 23.778], [5.144, 7.253, 20.153], [3.731, 5.596, 22.017], [4.848, 0.342, 22.303], [4.816, 9.091, 18.358], [10.358, 0.352, 20.216], [7.513, 9.085, 23.406], [3.732, 2.094, 22.015], [5.147, 8.362, 14.381], [8.983, 5.589, 22.017], [6.259, 2.086, 21.819], [8.657, 0.336, 23.828], [7.58, 0.156, 16.01], [9.028, 7.336, 18.53], [2.265, 9.09, 23.41], [1.158, 5.794, 19.646], [3.408, 3.843, 23.829], [10.205, 1.947, 18.2], [0.181, 3.91, 19.91], [8.657, 3.834, 23.827], [4.847, 3.844, 22.303], [8.662, 7.337, 23.834], [7.51, 2.085, 23.404], [4.018, 7.119, 18.448], [1.718, 5.024, 15.332], [4.149, 3.47, 16.163], [2.262, 2.092, 23.405], [4.158, 3.83, 18.142], [0.966, 3.842, 23.779], [8.984, 9.085, 22.016], [1.048, 9.238, 19.761], [8.158, 5.458, 18.218], [10.101, 7.337, 22.308], [10.097, 3.837, 22.304], [1.013, 9.08, 21.826], [7.512, 5.586, 23.406], [3.402, 7.6, 16.602], [6.457, 9.081, 19.625], [3.414, 7.344, 23.836], [1.088, 1.923, 19.716], [5.34, 2.018, 18.094], [9.942, 7.381, 15.401], [5.14, 0.396, 20.147], [6.261, 9.083, 21.822], [6.22, 7.337, 23.779], [6.181, 7.333, 13.115], [2.777, 2.399, 18.656], [6.216, 3.84, 23.777], [2.262, 5.592, 23.409], [9.364, 4.243, 15.083], [1.009, 2.086, 21.821], [5.17, 3.795, 20.072], [6.314, 1.647, 16.165], [6.26, 5.587, 21.821], [8.959, 6.418, 11.711], [1.01, 5.586, 21.823], [10.245, 9.023, 18.205], [2.27, 7.649, 19.331], [3.408, 0.343, 23.828], [8.982, 2.084, 22.013], [10.303, 10.472, 16.055], [0.971, 7.336, 23.784], [0.966, 0.342, 23.778], [10.329, 7.367, 20.203], [6.614, 5.491, 19.734], [7.615, 7.299, 19.968], [10.098, 0.336, 22.304], [7.762, 3.618, 19.88], [2.865, 5.268, 18.717], [5.373, 5.566, 18.109], [7.824, 2.32, 17.379], [0.046, 5.739, 14.524], [7.736, 4.135, 13.969], [2.636, 2.674, 13.137], [2.58, 3.316, 14.973], [9.089, 3.649, 18.316], [7.744, 8.838, 17.981], [8.547, 3.871, 12.211], [3.935, 9.198, 15.575], [2.411, 0.238, 19.927], [0.172, 6.108, 17.987], [6.511, 2.028, 19.802], [4.59, 0.415, 16.307], [7.608, 0.39, 19.361], [7.008, 5.925, 14.161], [6.581, 2.693, 14.55], [5.827, 0.294, 11.841], [9.19, 9.348, 14.267], [1.149, 7.874, 16.665]]}, "structure_after_r2SCAN": {"cell_angstrom": [10.5, 10.5, 29.0], "elements": "Si O O Si O O Si O O O O O O O O O O O Si Si O Si O O O O Si Si O O Si O O Si Si O Si O Si Si O O O O Si Si O O O O O O O Si Si O O O Si Si Si O O Si O O O Si O O O Si O Hf Hf O Hf O O O Hf O O Hf O O O O O O Hf Hf Hf O O O O Hf O Hf Hf O O Hf Hf O O Hf O Hf Hf O Hf O Hf O Hf O O O O O Hf O O Hf O O O Hf O O O O O O O O O O O Hf O Hf O O O O Sn Sn O Sn Sn O O Sn O O Sn O O O O O Ca Ca", "tags": "1101100101110010011011110110010001000101000001111001001000110110100010101112221221122122211212112222111212211222211211112211221211212112212211121111111111111111111111", "positions_angstrom": [[4.507, 10.0, 11.372], [3.644, 6.704, 9.691], [6.627, 9.704, 5.308], [10.086, 0.646, 11.153], [7.468, 8.719, 12.586], [6.718, 4.893, 7.501], [4.509, 2.993, 8.214], [5.875, 2.955, 9.1], [7.6, 8.615, 7.599], [0.738, 0.89, 12.295], [5.454, 6.075, 11.676], [7.346, 9.73, 10.032], [5.556, 5.339, 5.164], [1.045, 4.351, 5.825], [4.232, 9.908, 9.788], [8.348, 3.036, 8.165], [1.243, 9.675, 5.438], [7.56, 4.878, 9.952], [1.709, 0.049, 16.014], [0.204, 8.68, 6.215], [4.682, 8.381, 11.636], [7.367, 10.028, 11.622], [3.289, 0.268, 12.06], [0.766, 7.497, 10.27], [4.457, 6.346, 7.284], [8.647, 0.482, 11.934], [4.942, 7.107, 10.553], [7.862, 9.688, 6.384], [9.864, 2.401, 6.128], [10.022, 4.669, 9.804], [4.021, 10.445, 8.324], [7.293, 3.114, 5.716], [2.915, 6.08, 5.191], [0.878, 2.873, 9.775], [3.371, 5.82, 8.347], [4.822, 3.277, 6.635], [7.117, 3.914, 8.745], [10.32, 8.529, 12.519], [1.555, 5.878, 6.081], [8.838, 4.889, 10.945], [3.652, 4.265, 8.764], [3.831, 10.454, 5.204], [1.917, 5.953, 7.662], [3.85, 1.557, 8.414], [6.113, 4.17, 6.163], [2.232, 1.511, 12.043], [6.187, 7.471, 9.567], [1.116, 6.175, 12.626], [2.166, 2.198, 10.55], [1.891, 1.73, 6.057], [5.171, 9.845, 7.342], [0.798, 4.366, 10.486], [8.015, 0.734, 6.873], [0.844, 2.901, 6.561], [10.635, 7.182, 11.777], [9.223, 9.119, 5.706], [2.683, 10.059, 7.489], [0.941, 3.118, 8.175], [10.388, 8.529, 9.365], [7.469, 8.366, 9.164], [2.395, 0.167, 6.002], [2.443, 9.555, 14.906], [1.853, 1.623, 15.792], [8.362, 2.306, 6.694], [10.365, 9.967, 10.101], [4.749, 7.971, 5.285], [0.517, 7.113, 5.823], [4.431, 6.442, 5.67], [8.938, 7.778, 9.47], [0.293, 8.938, 7.822], [10.101, 1.972, 10.21], [5.069, 9.499, 5.743], [2.555, 9.987, 17.346], [4.192, 0.28, 18.508], [9.196, -0.05, 17.63], [4.139, 8.856, 22.102], [5.256, 7.107, 22.391], [6.621, 0.104, 23.863], [5.472, 7.032, 20.226], [4.137, 5.361, 22.102], [5.254, 0.106, 22.388], [5.135, 8.852, 18.421], [10.718, 0.078, 20.379], [7.92, 8.85, 23.492], [4.139, 1.858, 22.1], [5.307, 8.126, 14.461], [9.389, 5.353, 22.103], [6.665, 1.85, 21.905], [9.064, 0.1, 23.913], [7.949, -0.178, 15.927], [9.303, 7.144, 18.668], [2.671, 8.854, 23.495], [1.447, 5.517, 19.692], [3.815, 3.608, 23.915], [10.622, 1.389, 18.234], [0.67, 3.627, 20.086], [9.064, 3.598, 23.912], [5.254, 3.609, 22.388], [9.069, 7.102, 23.919], [7.916, 1.849, 23.489], [4.302, 6.873, 18.547], [2.007, 4.881, 15.232], [4.348, 3.284, 16.215], [2.668, 1.856, 23.49], [4.474, 3.589, 18.206], [1.372, 3.607, 23.864], [9.39, 8.85, 22.102], [1.37, 8.977, 19.855], [8.302, 5.493, 18.226], [10.508, 7.102, 22.394], [10.504, 3.601, 22.389], [1.419, 8.845, 21.911], [7.919, 5.351, 23.492], [3.629, 7.359, 16.708], [6.786, 8.867, 19.698], [3.82, 7.109, 23.921], [1.369, 1.685, 19.72], [5.707, 1.81, 18.117], [10.259, 7.17, 15.289], [5.492, 0.196, 20.214], [6.667, 8.848, 21.907], [6.627, 7.102, 23.865], [6.28, 7.183, 13.116], [3.119, 2.144, 18.705], [6.622, 3.605, 23.863], [2.668, 5.357, 23.494], [9.717, 4.073, 14.719], [1.415, 1.85, 21.907], [5.516, 3.547, 20.153], [6.712, 1.311, 16.166], [6.666, 5.352, 21.906], [9.197, 6.265, 11.717], [1.417, 5.35, 21.909], [10.592, 8.82, 18.29], [2.613, 7.384, 19.5], [3.814, 0.108, 23.913], [9.388, 1.849, 22.099], [10.649, 10.115, 16.051], [1.377, 7.101, 23.87], [1.373, 0.106, 23.864], [10.664, 7.123, 20.321], [6.974, 5.282, 19.738], [7.949, 7.143, 20.158], [10.504, 0.101, 22.389], [8.096, 3.444, 19.711], [3.152, 5.011, 18.763], [5.635, 5.328, 18.175], [8.168, 1.85, 17.416], [0.396, 5.597, 14.349], [7.969, 3.967, 13.866], [2.709, 2.596, 13.144], [2.803, 3.126, 15.028], [9.497, 3.499, 17.877], [8.045, 8.638, 18.066], [8.57, 3.716, 12.025], [4.165, 8.978, 15.733], [2.735, -0.046, 19.887], [0.487, 6.008, 18.066], [6.914, 1.841, 19.83], [4.964, 0.168, 16.357], [7.954, 0.154, 19.479], [7.174, 5.733, 14.045], [6.956, 2.516, 14.639], [5.89, 0.203, 11.872], [9.392, 9.115, 14.337], [1.359, 7.66, 16.694]]}, "run_times": ["melt and quench of 2 cells with the learned potential PET-MAD, 64 runs (166 atoms): 2,030 to 5,473 s each on 4 vCPUs (AMD EPYC, Intel Xeon).", "r²SCAN relaxation, 126 runs (166 atoms): 122 to 878 s each on 16 vCPUs (AMD EPYC, Intel Xeon).", "HSE06 single point, 4 runs (166 atoms): 543 to 712 s each on 16 vCPUs (AMD EPYC, Intel Xeon)."]}